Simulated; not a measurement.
{"formula": "CaZnTi2O6", "space_group": "C2/c", "property": "effective masses", "method": {"name": "r²SCAN without spin–orbit coupling or phonons, as the bare bands' conductivity masses, averaged over each edge's carriers at 300 K", "program": "The DFT code and BoltzTraP2 26.3.1"}, "notes": ["A carrier's mass is the harmonic mean over directions.", "The distance to the next band is the least at one k-point, among the states within 0.1 eV of the edge.", "Values are capped at 50 mₑ. A heavier mass is only rough, and the interpolation's noise can make it far too light.", "Coordinates of k are in the reciprocal axes of the conventional cell.", "The remaining notes are on the crystal's structure and ground state.", "In a wide-gap oxide of Ti, V, Nb, Ta, Mo or W, the gap in r²SCAN is typically 0 to 15% below the measured edge of absorption, by our tests."], "caution": "Some of these results are doubtful; see the notes after them.", "structure": {"cell": {"a": 9.318, "b": 10.58, "c": 6.095, "beta": 114.59}, "sites": [["Ca", "4e", 0, 0.1013, 0.25], ["Zn", "4e", 0, 0.7995, 0.25], ["Ti", "8f", 0.1505, 0.4185, 0.1846], ["O", "8f", 0.1033, 0.2602, 0.0761], ["O", "8f", 0.1161, 0.4509, 0.4613], ["O", "8f", 0.1348, 0.0752, 0.6763]], "relaxed_in": "r²SCAN", "starting_structure": "a calculated one from the Alexandria database"}, "values": {"electron_mass_mₑ": 3.7, "electron_masses_by_direction_mₑ": {"at 12° from c": 1.5, "at 12° from the normal to the bc plane": 6.3, "along b": "over 50"}, "electron_density_of_states_mass_mₑ": 9.3, "effective_density_of_conduction_states_at_300_K_per_cm3": 7.1e+20, "conduction_bottom_at": "near k = (0.08, 0.87, 0.18)", "distance_to_the_next_conduction_band_eV": 0.25, "hole_mass_mₑ": 3.4, "hole_masses_by_direction_mₑ": {"at 4° from the normal to the bc plane": 1.6, "at 4° from c": 8.6, "along b": 8.6}, "hole_density_of_states_mass_mₑ": 4.3, "effective_density_of_valence_states_at_300_K_per_cm3": 2.2e+20, "valence_top_at": "zone-boundary point k = (0, 1, 0)", "distance_to_the_next_valence_band_eV": 0.17}, "ground_state": {"method": "r²SCAN", "program": "dft", "energy_above_hull_meV_per_atom": 58, "magnetic_order": "none"}, "notes_on_the_results": {"notes": ["Electrons, whose edge lies at a point near k = (0.08, 0.87, 0.18): 1.54 mₑ at 12° from c, 6.28 at 12° from the normal to the bc plane and 94 along b, with a harmonic mean of 3.67. Their density-of-states mass, with all bands and valleys, is 9.28 mₑ. At the edge's own wavevector, the next band lies 0.51 eV higher. Among the states within 0.1 eV of the edge, that vertical distance falls to about 0.25 eV."], "on_the_method": {"known_error": "We have no test on bands as narrow as its electrons' and holes', whose masses depend strongly on the functional, and whose real carriers often hop as small polarons."}}, "run_times": {"this_property": ["r²SCAN single point with band energies, 6 runs (20 atoms, 36 k-points): from 10 s (bands at 64 k-points) to 22 s (bands at 320 k-points) on 16 vCPUs (AMD EPYC), summing to 1.7 min.", "r²SCAN single point with band energies (20 atoms, 36 k-points, bands at 1 k-point): 8 s on 4 vCPUs (AMD EPYC).", "BoltzTraP2, band interpolation and Boltzmann transport (20 atoms, 8 bands, 614 irreducible k-points): 25 s on 4 vCPUs (Intel Xeon).", "Together these used 29 vCPU-minutes."]}}